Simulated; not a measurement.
{"formula": "Ni2MnGe", "space_group": "P4/mmm", "property": "orbital make-up of the electronic states", "method": {"name": "r²SCAN, with Löwdin's projections of the states", "program": "our DFT code", "known_error": "In our tests on 61 crystals, our DFT code and VASP agreed within 0.05 eV on a centre and 1 point on a share nine times in ten, but another choice of orbitals often changes a share by 10 to 60% of itself, and typically moves a centre by 0.1 eV, or by 0.3 for an early metal's d and 0.7 for a metal's p."}, "notes": ["Our DFT code projects the states on free atoms' orbitals, made orthogonal by Löwdin's method, and our own script averages over energy, so counts and shares are approximate.", "A shell's centre is the mean energy of the middle 80% of its filled states, over all its element's atoms, and its marks are the means around their 10% and 90% points. Its count includes its share of the bonds, so a formally empty shell has one too.", "Energies are from the Fermi level, and states are counted down to −12 eV, or −17 for Ge 4s and Ge 4p. A shell may have gaps between its marks, so its centre is a mean and needn't be a level. Weight in a distant band can pull a mark far out, and the centre too.", "Densities of states are of both spins, and are converged to about 5%, except beside narrow peaks and in dips. Those at the Fermi level are averaged over about 0.1 eV, so beside a steep edge they take in its tail.", "The rest of the states lies in shells that aren't named, such as most elements' outer s, or in no orbital, as between the atoms. Most metals' empty p shells aren't projected on, so their neighbours' counts and shares take in part of that weight.", "The remaining notes are on the crystal's structure and ground state.", "r²SCAN can give a metal moments that are too large, or that the real one lacks, and can choose the wrong order."], "caution": "The crystal's structure or ground state is in some doubt; see the notes after the results.", "values": {"filled_shells": {"Ni 3d": {"electrons_per_atom": 8.9, "centre_eV": -2.42, "lower_mark_eV": -4.2, "upper_mark_eV": -1.2}, "Mn 3d": {"electrons_per_atom": 5.6, "centre_eV": -3.19, "lower_mark_eV": -5.1, "upper_mark_eV": -1.4}, "Ge 4s": {"electrons_per_atom": 1.5, "centre_eV": -9.88, "lower_mark_eV": -11.7, "upper_mark_eV": -3.7}, "Ge 4p": {"electrons_per_atom": 3.2, "centre_eV": -4.77, "lower_mark_eV": -7.2, "upper_mark_eV": -1.4}}, "states_at_the_fermi_level_per_eV_per_atom": 0.44, "mean_states_per_eV_per_atom_in_ranges_from_the_fermi_level": {"−1.5 to 0 eV": 0.72, "−0.3 to 0 eV": 0.46, "0 to 0.3 eV": 0.63, "0 to 1.5 eV": 0.6}, "shares_at_the_fermi_level_percent": {"Ni 3d": 49, "Mn 3d": 20, "Ge 4p": 18, "Ge 4s": 3, "the rest": 10}, "states_at_the_fermi_level_per_eV_per_atom_of_its_element": {"Ni 3d": 0.43, "Mn 3d": 0.35, "Ge 4s": 0.052, "Ge 4p": 0.32}}, "structure": {"cell": {"a": 3.769, "c": 3.408}, "sites": [["Ni", "2e", 0, 0.5, 0.5], ["Mn", "1a", 0, 0, 0], ["Ge", "1c", 0.5, 0.5, 0]], "relaxed_in": "r²SCAN", "starting_structure": "a calculated one from the Alexandria database"}, "ground_state": {"method": "r²SCAN", "program": "our DFT code", "energy_above_hull_meV_per_atom": 50, "magnetic_order": "antiferromagnetic", "kind_of_order_is_decided_in_this_method": false}, "notes_on_the_results": {"notes": ["Within 1.5 eV of the Fermi level the density of states, per eV and atom and averaged over about 0.1 eV, is highest (1.81) at the lower end of that range. Within 1.5 eV of the Fermi level it is lowest (0.39) at −0.75 eV.", "The remaining notes are on the crystal's structure and ground state.", "Another structure of this formula, one from the Materials Project in space group Fm-3m, lies 26 meV per atom below the crystal.", "The magnetic order is undecided, since the lowest states are too close to rank with confidence."]}, "run_times": {"this_property": ["Our DFT code, r²SCAN single point with density of states (16 atoms, 300 k-points, 1,615-point k-mesh for the density of states, spin-polarised): 72 s on 16 vCPUs (AMD EPYC)."]}}